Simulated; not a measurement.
{"formula": "V11Cr", "space_group": "Cmmm", "property": "relaxed structure and formation energy", "method": {"name": "r²SCAN", "program": "dft", "known_error": "On magnetic metals in our tests, it missed measured formation enthalpies by 0.08 eV per atom and volumes by 2% on average. Its competing phases and elements may have used one too. Put on one zero, their energies agreed within 0.13 meV per atom in nine of ten, but about one magnetic run in fifty ended in another state."}, "notes": ["A learned potential took the relaxation's first steps, and DFT finished it. No distortion of lower symmetry was looked for, except any that an order of spins or orbitals brings, so the crystal may be unstable against one.", "The hull is built from a list of measured and predicted phases of these elements, in the same method. Most of those were relaxed by a learned potential and then loosely by DFT, which in a few left the potential's cell as it was.", "In our tests the cohesive energies of 22 transition metals missed by 0.4 eV per atom on average, and a compound carries its elements' errors in proportion.", "The states at the Fermi level are averaged over about 0.1 eV.", "A label such as V1 counts that element's sites, in the structure's order.", "The formation energy is relative to bcc V and antiferromagnetic bcc Cr.", "Our list of phases has no other structure of this formula, so none was compared.", "r²SCAN puts the magnetic metals Cr, Fe and Co too low in energy beside many of their compounds, so one that has been made can seem unstable, most of all where that element is among its competing phases. In our tests, the formation energies of CoSb, Co₂P, Zr₂Co, HfCo₂, FeGe, FeSi and Cr₃Si lay about 0.1 to 0.2 eV per atom above measured ones, but those of Pt's alloys with Cr or Fe (CrPt₃, FePt, FePt₃ and Fe₃Pt) lay about as far below.", "r²SCAN can give a metal moments that are too large, or that the real one lacks, and can choose the wrong order."], "caution": "Some of these results are doubtful; see the notes after them.", "structure": {"cell": {"a": 4.219, "b": 12.65, "c": 5.959}, "sites": [["V", "2a", 0, 0, 0], ["V", "4i", 0, 0.3342, 0], ["V", "4j", 0, 0.3311, 0.5], ["V", "4l", 0, 0.5, 0.2505], ["V", "8n", 0, 0.1663, 0.2514], ["Cr", "2d", 0, 0, 0.5]], "relaxed_in": "r²SCAN", "before_relaxation": {"source": "a guess, made by putting other elements into another crystal's structure, and relaxing or resizing it with learned potentials", "space_group": "Cmmm", "cell": {"a": 4.198, "b": 12.594, "c": 5.941}, "sites": [["V", "2a", 0, 0, 0], ["V", "4i", 0, 0.3335, 0], ["V", "4j", 0, 0.3317, 0.5], ["V", "4l", 0, 0.5, 0.2556], ["V", "8n", 0, 0.1635, 0.2524], ["Cr", "2d", 0, 0, 0.5]]}}, "values": {"formation_energy_eV_per_atom": 0.005, "energy_above_hull_meV_per_atom": 5, "cohesive_energy_eV_per_atom": 4.57, "band_gap_eV": 0.0, "states_at_fermi_level_per_eV_per_atom": 1.34, "unenhanced_sommerfeld_coefficient_mJ_per_K2_per_mol_of_atoms": 3.16, "density_g_per_cm3": 6.39, "volume_Å3_per_atom": 13.25, "magnetic_order": "antiferromagnetic", "kind_of_order_is_decided_in_this_method": false, "net_moment_μB_per_formula_unit": 0.0, "dimensions_of_bonding": 3, "is_polar": false, "nearest_neighbours_Å": {"V–V": 2.56, "V–Cr": 2.57}, "neighbours": {"V1": "12 V (8 at 2.58 and 4 at 2.98 Å) and 2 Cr at 2.98 Å", "V2": "14 V (8 at 2.57 to 2.60 and 6 at 2.98 to 3.00 Å)", "V3": "12 V (8 at 2.56 to 2.60 and 4 at 2.94 to 2.98 Å) and 2 Cr at 3.00 Å", "V4": "12 V (6 at 2.57 to 2.60 and 6 at 2.97 to 2.99 Å) and 2 Cr at 2.58 Å", "V5": "13 V (7 at 2.56 to 2.60 and 6 at 2.96 to 3.00 Å) and 1 Cr at 2.57 Å", "Cr": "14 V (8 at 2.57 to 2.58 and 6 at 2.98 to 3.00 Å)"}, "lowest_mixture_of_other_formulas": [{"formula": "V", "share_of_atoms": 0.917}, {"formula": "Cr", "share_of_atoms": 0.083}], "energy_above_that_mixture_meV_per_atom": 5}, "notes_on_the_results": {"notes": ["The relaxed crystal is itself among the listed phases, one built by analogy with a form of V₆Mo₅Cr.", "The magnetic order is undecided, since the lowest states are too close to rank with confidence."]}, "run_times": {"relaxation_and_ground_state": ["The learned potential PET-OMat, first guess at the structure, which DFT may not use (12 atoms): 10 s on 4 vCPUs (AMD EPYC).", "r²SCAN single point (12 atoms, 72 k-points, spin-polarised): 88 s on 4 vCPUs (AMD EPYC).", "r²SCAN single point, 56 runs (spin-polarised, light settings): from 42 s (12 atoms, 320 k-points) to 5.6 min (24 atoms, 160 k-points) on 16 vCPUs, summing to 2.4 h.", "r²SCAN relaxation, 6 runs (spin-polarised): from 40 s (12 atoms, 270 k-points, 7 steps) to 99 s (24 atoms, 288 k-points, 5 steps) on 16 vCPUs (AMD EPYC), summing to 7.1 min.", "r²SCAN single point (12 atoms, 320 k-points, light settings): 16 s on 4 vCPUs (AMD EPYC).", "r²SCAN single point, 11 runs (spin-polarised): from 12 s (12 atoms, 270 k-points, light settings) to 1.8 min (24 atoms, 288 k-points) on 16 vCPUs (AMD EPYC), summing to 5.7 min.", "r²SCAN single point with band energies (24 atoms, 288 k-points, bands at 127 k-points, spin-polarised): 1.7 min on 16 vCPUs (AMD EPYC).", "Together these used 43 vCPU-hours."]}}